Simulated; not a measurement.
{"formula": "AuV3O9", "space_group": "C2/c", "property": "refractive index and optical absorption", "method": {"name": "r²SCAN by independent particles, moved to HSE06's gap, without excitons, local fields, phonons or spin–orbit coupling", "program": "dft", "known_error": "In our tests on 54 crystals with direct gaps over 1.2 eV, it missed the refractive index measured below the gap by 3% on average, while Abbe numbers were about a quarter too high, and absorption near the edge was often only half the measured."}, "notes": ["If p, d or f levels of Au form a band edge, spin–orbit coupling mixes them, which can brighten a weak or forbidden transition, though not one that parity forbids.", "If this gap lies between the filled and the empty d levels of Au, excitations within that shell can absorb light far below it.", "The onsets share the error of HSE06's gap. In our one test on a compound with trivalent Cu, Ag or Au, the mixed-valent AgO, HSE06's gap was a few tenths of an eV narrower than the measured one, though it often overstates other metals' gaps between d levels.", "The remaining notes are on the crystal's structure and ground state.", "In our tests on compounds of Rh, Ir, Pd, Pt or Au with oxygen or a halogen, the gap in r²SCAN was typically 30 to 50% narrower than HSE06's, which may itself be too wide.", "With spin–orbit coupling a gap in r²SCAN is usually too narrow, so it needn't be nearer the real one than the gap without."], "caution": "Some of these results are doubtful; see the notes after them.", "structure": {"cell": {"a": 13.985, "b": 7.355, "c": 9.844, "beta": 122.24}, "sites": [["Au", "4c", 0.25, 0.25, 0], ["V", "4e", 0, 0.5008, 0.25], ["V", "8f", 0.102, 0.1388, 0.1592], ["O", "4a", 0, 0, 0], ["O", "8f", 0.049, 0.3644, 0.1568], ["O", "8f", 0.1024, 0.3692, 0.8965], ["O", "8f", 0.1334, 0.05, 0.3252], ["O", "8f", 0.2284, 0.1524, 0.1687]], "relaxed_in": "r²SCAN", "starting_structure": "a calculated one from the Alexandria database"}, "values": {"refractive_index_at_long_wavelengths": 2.1, "electronic_permittivity": 4.41, "refractive_index_at_589_nm": 2.21, "refractive_index_at_589_nm_by_polarisation": {"along b": 2.11, "at 56° from a": 2.19, "at 24° from c": 2.33}, "birefringence_at_long_wavelengths": 0.187, "birefringence_at_589_nm": 0.222, "abbe_number": 12, "onset_of_direct_absorption_at_1_per_μm_eV": 3.25, "onset_above_band_gap_eV": 0.32, "onset_of_direct_absorption_at_10_per_μm_eV": 3.53, "direct_absorption_at_589_nm_per_μm": 0, "efficiency_of_an_ideal_solar_cell_0.5_μm_thick_by_direct_absorption_percent": 2.4}, "ground_state": {"method": "r²SCAN", "program": "dft", "energy_above_hull_meV_per_atom": 46, "magnetic_order": "none"}, "notes_on_the_results": {"notes": ["Every transition is moved up by 1.17 eV, which makes the least direct gap 2.99 eV, as in HSE06. The band gap in HSE06 is 2.93 eV, and without phonons nothing is absorbed between the two.", "The transition across r²SCAN's least direct gap, at Γ, is forbidden or nearly so: its Kane energy 2|p|²/m is under 0.01 eV. The first transition at that point whose mean Kane energy is 1 eV or more lies 2.35 eV higher.", "The polarisations' onsets lie close together: their spread, from where one reaches 1 per μm to where all do, is 0.01 eV.", "Up to 10 eV, the mean ε₂, smoothed by 0.1 eV, has peaks of 4.5 at 4.4 eV, 5.8 at 5.4 eV, 5.2 at 7.4 eV and 3.7 at 9.7 eV.", "Sunlight (AM1.5G) offers 2.3 mA/cm² above the band gap of 2.93 eV, of which a film 500 nm thick on a mirror, with no reflection at its front, absorbs 1.0 by direct transitions. With only the radiative loss of a perfect absorber with that gap, a film's efficiency would be 2.4%.", "Spin–orbit coupling, which is left out, narrows the least direct gap by 0.10 eV, and may move the onsets by as much.", "In hindsight, the test on AgO probably shows no error of HSE06's."]}, "run_times": {"this_property": ["HSE06 single point with band energies (26 atoms, 3×3×3 k-mesh, bands at 6 k-points): 40 s on 16 vCPUs (AMD EPYC).", "r²SCAN single point with independent-particle optics (26 atoms, 45 k-points, 229 bands, k·p interpolation between the k-points): 4.0 min on 4 vCPUs (AMD EPYC).", "r²SCAN single point with independent-particle optics (26 atoms, 45 k-points, 1 k-point for the optics, 69 empty bands): 17 s on 16 vCPUs (AMD EPYC).", "Together these used 31 vCPU-minutes."]}}